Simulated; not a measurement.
{"formula": "MgAlVS4", "space_group": "Imma", "property": "refractive index and optical absorption", "method": {"name": "r²SCAN by independent particles, moved to HSE06's gap, without excitons, local fields, phonons or spin–orbit coupling", "program": "dft", "known_error": "We have no test on magnets, and in our tests on 54 other crystals with direct gaps over 1.2 eV, it missed the refractive index measured below the gap by 3% on average."}, "notes": ["HSE06 can open a false gap in a magnetic chalcogenide, pnictide or intermetallic compound of V, Cr, Fe, Co or Ni that is really a metal, or make a real gap far too wide: in one of our tests three times the measured one.", "The onsets share the error of HSE06's gap. In our tests on 44 magnetic insulators of 3d metals, HSE06 missed the measured gap, mostly an edge of absorption, by 0.7 eV on average, and was usually too wide.", "The remaining notes are on the crystal's structure and ground state.", "r²SCAN can choose the wrong magnetic order, or give one to a crystal that really has none."], "caution": "Some of these results are doubtful; see the notes after them.", "values": {"refractive_index_at_long_wavelengths": 2.41, "electronic_permittivity": 5.82, "refractive_index_at_589_nm": 2.67, "refractive_index_at_589_nm_by_polarisation": {"along a": 3.1, "along b": 2.47, "along c": 2.4}, "birefringence_at_long_wavelengths": 0.248, "birefringence_at_589_nm": 0.699, "abbe_number": null, "onset_of_direct_absorption_at_1_per_μm_eV": 2.02, "onset_above_band_gap_eV": 0.33, "onset_of_direct_absorption_at_10_per_μm_eV": 2.38, "direct_absorption_at_589_nm_per_μm": 2.9, "efficiency_of_an_ideal_solar_cell_0.5_μm_thick_by_direct_absorption_percent": 19.8}, "structure": {"cell": {"a": 7.127, "b": 7.147, "c": 10.489}, "sites": [["Mg", "4e", 0, 0.25, 0.6221], ["Al", "4a", 0, 0, 0], ["V", "4c", 0.25, 0.25, 0.25], ["S", "8h", 0, 0.0161, 0.2329], ["S", "8i", 0.2269, 0.25, 0.0132]], "relaxed_in": "r²SCAN", "starting_structure": "a calculated one from the Alexandria database"}, "ground_state": {"method": "r²SCAN", "program": "dft", "energy_above_hull_meV_per_atom": 38, "magnetic_order": "antiferromagnetic"}, "notes_on_the_results": {"notes": ["Every transition is moved up by 1.45 eV, which makes the least direct gap 1.69 eV, as in HSE06. That is also its band gap.", "The transition across r²SCAN's least direct gap is forbidden or nearly so: its Kane energy 2|p|²/m is under 0.01 eV. No transition at that point up to 3.0 eV higher has a mean Kane energy of 1 eV.", "Direct absorption that is under 1 per μm, but can still matter in a thick piece, begins at the least direct gap of 1.69 eV.", "Some polarisation reaches 1 per μm at 2.01 eV, and at 2.25 eV all of them do, a spread of 0.25 eV. By axis, it is first reached at 2.08 eV along a, 2.01 eV along b and 2.25 eV along c.", "Up to 9 eV, the mean ε₂, smoothed by 0.1 eV, has peaks of 2.7 at 2.5 eV, 1.3 at 3.6 eV, 7.2 at 6.0 eV and 7.8 at 8.6 eV.", "Light of 589 nm lies above the direct gap, so the index there is the real part of a complex one, which we haven't tested and which can change fast with the wavelength. The mean index doesn't rise from 656 nm to 486, where it is 2.62 and 2.47, so it has no Abbe number.", "Sunlight (AM1.5G) offers 22.7 mA/cm² above the band gap of 1.69 eV, of which a film 500 nm thick on a mirror, with no reflection at its front, absorbs 15.5. With only the radiative loss of a perfect absorber with that gap, a film's efficiency would be 19.8%. That is as uncertain as the absorption near the edge.", "The shift exceeds the gap that it corrects, so the strength of the absorption near the edge is uncertain. Where that absorption is strong, the index is uncertain too, even at long wavelengths. In a magnet one shift for all transitions is crude, and those within an ion's own shell, which colour many such crystals, are missing.", "The remaining notes are on the crystal's structure and ground state.", "In rougher runs, whose k-points may differ, another magnetic order lies only 3.7 meV per V above the one that is given, and has a gap in r²SCAN that is about 0.3 eV wider.", "Calculated moments can open a gap as narrow as this crystal's in one that is really a metal, as r²SCAN's do in TaSe₂, though a real gap may also be wider."]}, "run_times": {"this_property": ["HSE06 single point with band energies (28 atoms, 18 k-points, bands at 6 k-points, spin-polarised): 78 s on 16 vCPUs (AMD EPYC).", "r²SCAN single point with independent-particle optics (28 atoms, 192 k-points, 96-point k-mesh for the optics, 224 bands, k·p interpolation between the k-points, spin-polarised): 2.4 min on 16 vCPUs (AMD EPYC).", "r²SCAN single point with independent-particle optics (28 atoms, 192 k-points, 1 k-point for the optics, 54 empty bands, spin-polarised): 1.7 min on 16 vCPUs (AMD EPYC).", "Together these used 87 vCPU-minutes."]}}